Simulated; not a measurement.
{"formula": "Ag2InGaTe4", "space_group": "I-4", "property": "point defect", "of": {"defect": "Ag vacancy", "site": ["Ag", "2a", 0, 0, 0]}, "method": {"name": "r²SCAN+rVV10 supercell at one k-point, searched from several starting structures in PBEsol, corrected for its size, and set against HSE06's band edges", "program": "VASP 6.6.1, with our DFT code for the band edges and the permittivity, and pydefect 0.10.1 for the correction", "known_error": "This sort of defect wasn't checked systematically, but donors' levels deeper than 0.1 eV were 0.4 eV from measured ones on average, and anion vacancies' 0.6 eV; formation energies were 0.5 eV off for Schottky and Frenkel pairs, nearly all in halides, and a like calculation of neutral oxygen vacancies was 0.8 eV off."}, "notes": ["Charges from +1 to −1 were calculated, in a supercell of 48 atoms whose images lie 11.9 Å apart. There, at one mean-value k-point, away from Γ, VASP relaxed seven defect structures with PBEsol, and then, with r²SCAN+rVV10, the best at each charge that the defect held. A relaxation stops, often at its first step in the second functional, once it is predicted to gain under 4 meV more in the first or 8 meV in the second, and that gain is counted. One that runs out of steps may have up to 50 meV left. The size correction (after Kumagai and Oba) uses a static permittivity of 11.9 to 12.5 by axis. Of two sites it is on the one that is lowest at a charge of −1, by 0.00 eV in PBEsol. Its other charges were started only there, and on another site its levels may differ.", "The remaining notes are on the crystal's structure and ground state.", "r²SCAN+rVV10 puts Cu's and Ag's filled d levels too high, so such a compound's gap is typically 0.6 to 1.1 eV too narrow, and can close.", "With spin–orbit coupling a gap in r²SCAN+rVV10 is usually too narrow, so it needn't be nearer the real one than the gap without."], "values": {"host_band_gap_eV": 1.13, "stable_charges": [0, -1], "transition_levels": [{"charges": "0/-1", "above_valence_band_eV": 0.04, "below_conduction_band_eV": 1.09, "kind": "shallow acceptor"}], "formation_energy_with_fermi_level_at_valence_band_top_eV": {"0": 0.49, "-1": 0.54}, "formation_energy_with_fermi_level_in_mid_gap_eV": -0.03, "growth_for_these_energies": {"favours_the_defect": "most", "chemical_potentials_from_elements_at_0_K_eV": {"Ag": -0.21}, "in_equilibrium_with": ["solid AgGaTe₂ from the Materials Project", "solid AgInTe₂ from the Materials Project", "solid Ga₂Te₅ from the Materials Project", "solid AgInGa₄Te₈ (structure by analogy)"]}, "opposite_growth": {"chemical_potentials_from_elements_at_0_K_eV": {"Ag": 0.0}, "in_equilibrium_with": ["elemental Ag"], "adds_to_formation_energy_eV": 0.21}}, "structure": {"cell": {"a": 6.398, "c": 12.418}, "sites": [["Ag", "2a", 0, 0, 0], ["Ag", "2c", 0, 0.5, 0.25], ["In", "2b", 0, 0, 0.5], ["Ga", "2d", 0, 0.5, 0.75], ["Te", "8g", 0.2373, 0.2573, 0.8697]], "relaxed_in": "r²SCAN+rVV10", "starting_structure": "a calculated one from the Materials Project"}, "ground_state": {"method": "r²SCAN+rVV10", "program": "our DFT code", "energy_above_hull_meV_per_atom": 2, "magnetic_order": "none"}, "notes_on_the_results": {"notes": ["Aligned by the mean electrostatic potential, HSE06's valence-band top lies 0.27 eV below r²SCAN+rVV10's, and its conduction-band bottom 0.20 eV above r²SCAN+rVV10's, whose gap is 0.67 eV with the supercell's settings. These values leave out spin–orbit coupling, which narrows the ground state's gap by 0.19 eV. Unless it is said below, a deep level stays put while those edges move, so its depth changes by that edge's shift.", "The level (0/−1) is shallow: no deeper state of its hole was found by a search that began in PBEsol, and a hydrogen-like model with a calculated band mass of 0.44 free-electron masses binds it by roughly 0.041 eV.", "At a charge of −1, its 4 nearest Te (at first 2.76 Å away) move about 0.25 Å inwards.", "These energies put the crystal 2 meV per atom above its competing phases of other formulas, which is within the functional's error, so it is taken as level with them, which narrows the chemical potentials' range or fixes them.", "With the Fermi level less than 0.60 eV below the conduction-band bottom its energy is below zero, so it would form until it had pushed the Fermi level back."]}, "run_times": {"this_property": ["Our DFT code, r²SCAN single point, 2 runs (8 atoms): 10 s (36 k-points) and 18 s (144 k-points) on 4 vCPUs (AMD EPYC).", "Our DFT code, r²SCAN single point with band energies, 3 runs (8 atoms): from 9 s (75 k-points, bands at 4 k-points) to 27 s (5×5×5 k-mesh, bands at 80 k-points) on 4 vCPUs (AMD EPYC), summing to 49 s.", "Our DFT code, HSE06 single point, 2 runs (8 atoms, 75 k-points): 35 to 38 s each on 16 vCPUs (AMD EPYC).", "Our DFT code, r²SCAN DFPT Γ-point phonons, permittivity and Born charges with their ground state (8 atoms, 144 k-points, further k-points of its own for the field's response): 1.9 min on 16 vCPUs (AMD EPYC).", "pydefect, finite-size charge corrections, 6 runs: 2 to 3 s each on 4 vCPUs (AMD EPYC), summing to 14 s.", "Its runs, timed or not, include those on the perfect crystal, and any on an element, but not those behind its hull of competing phases."]}}